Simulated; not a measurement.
{"formula": "Na2S", "space_group": "P6_3/mmc", "property": "Bader charges", "method": {"name": "r²SCAN, with Bader's analysis of the density", "program": "our DFT code", "known_error": "In our tests on over 100 crystals, our DFT code's and VASP's mean charges of an element differed by 0.01 e in the median, and by about 0.3 e at most, in perchlorates, where our DFT code's match a calculation with all the electrons."}, "notes": ["A Bader charge is not an oxidation state: in a salt it's usually smaller, and in an alloy it also counts how the atoms share the space.", "Our own script averages the atoms' charges, and gives any maximum of the density on a bond between two like atoms of a non-metal or metalloid to those atoms.", "The remaining notes are on the crystal's structure and ground state.", "A real form can lie above another if it is made at high pressure or temperature. DFT can also misrank two forms, as r²SCAN puts rutile above anatase, and hcp Co above bcc.", "The gap in r²SCAN is typically 20 to 30% too narrow, by our tests."], "values": {"mean_charges_e": {"Na": 0.83, "S": -1.66}, "mean_basin_volumes_Å3": {"Na": 9.7, "S": 40.9}}, "structure": {"cell": {"a": 4.629, "c": 6.498}, "sites": [["Na", "2a", 0, 0, 0], ["Na", "2c", "1/3", "2/3", 0.25], ["S", "2d", "1/3", "2/3", 0.75]], "relaxed_in": "r²SCAN", "starting_structure": "a calculated one from the Materials Project"}, "ground_state": {"method": "r²SCAN", "program": "our DFT code", "energy_above_hull_meV_per_atom": 97, "magnetic_order": "none"}, "notes_on_the_results": {"notes": ["The remaining notes are on the crystal's structure and ground state.", "The crystal lies 97 meV per atom above another structure of this formula, a measured one (COD 4344366) in space group Fm-3m."]}, "run_times": {"this_property": ["Our DFT code, r²SCAN single point with Bader charges (6 atoms, 384 k-points): 4 s on 4 vCPUs (AMD EPYC)."]}}